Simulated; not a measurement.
{"property": "migration barrier of a dopant or an impurity", "host": "LiTaO3", "host_structure": "rhombohedral", "guest": "Br", "defect": "interstitial Br", "charge": -1, "unpaired_electrons": 0, "choice_of_charge": "A rough first look in r²SCAN tried the charges +1 and −1. This one was taken as the lowest of those over part of the gap. It needn't be the stable one at a given Fermi level.", "definition": "The highest point of the lowest path that was found on which the guest can travel without end in at least one direction, counted from the defect's lowest form (a form is a relaxed local minimum), at a fixed charge and spin. As for diffusion in equilibrium, the path needn't pass through that form, though a guest that starts there has to get out of it first. The guest may take a host atom's site while that atom stays beside it (within 3.3 Å for the lowest form, unless the path has a lower one, and about 4.7 Å on the way, or 0.3 Å more in the larger cell). It leaves out the energy to form the defect, and any trapping at others.", "method": "Plane-wave PAW DFT in our DFT code, on the host's r²SCAN lattice, with the supercell fixed and all atoms free. Forms were relaxed from many starts and joined by climbing-image elastic bands, in r²SCAN at 420 eV, in 80 sites with one mean-value k-point. The search then went on from its low forms and hops in 250 sites with the Γ point. In all it took 251 relaxations and 178 bands in r²SCAN. r²SCAN's barrier is from single points on the deciding structures, at 520 eV with one mean-value k-point. HSE06's adds to each of those the change from r²SCAN to HSE06 in the 80-site cell, where both relaxed the forms and the bands. HSE06 had no search of its own. The barrier has no spin polarisation. Single points at 420 eV, with the searches' k-points, then tested the lowest form and the highest saddle against r²SCAN's triplet and, if that lay under 2.5 eV above, against a start with opposite spins. Warnings about magnetism can come from those. A charged cell has a uniform background, and no correction, which would nearly cancel in a barrier. There is no zero-point, thermal, spin–orbit or added dispersion term.", "known_errors": "Against measured barriers of interstitials, r²SCAN missed 13 in covalent semiconductors, mostly silicon, by 0.11 eV on average (at worst 0.75 too low); 5 of H, Li and He in TiO₂, SnO₂ and In₂O₃ by 0.42 eV on average (at worst 1.15 too low); and 10 loosely measured ones, most in nitrides, by 0.43 eV on average (at worst 1.15 too low). HSE06 did about as well. None was of a halogen or in HfO₂, ZrO₂ or Al₂O₃, and a measured barrier can include trapping or be along a harder direction. The search can miss a lower form or path. A second one, with other random starts and twice the effort, moved 3 of 97 barriers by over 0.1 eV. VASP, on the same structures, came within 0.02 eV of 18 r²SCAN barriers of closed-shell defects in hosts with a gap, on average, and 0.11 at worst.", "doubts": ["Some of these results are doubtful; see the notes after them."], "migration_barrier_eV": {"r2SCAN": 1.25, "HSE06": 1.17}, "r2SCAN_barrier_is_for_travel": "in all three dimensions", "directions": {"about": "These are r²SCAN's as relaxed, and those by extent count from form A. Directions and planes are in the conventional cell, and stand for their equivalents, which together may span more dimensions than one path does. All but the lowest had a lighter search, and so are upper bounds.", "r2SCAN_barriers_by_extent_of_travel_eV": {"in all three dimensions": 1.25}, "if_it_never_rests_on_a_host_site": {"r2SCAN_barrier_eV": 0.79, "from_a_form_whose_r2SCAN_energy_is_eV": 0.46, "which_is": "Br between the sites, with a displaced O atom 2.5 Å from it. Nearest to the guest are 1 Li at 2.22 Å, 4 O at 2.52 to 2.69 Å and 2 Ta at 2.54 to 2.62 Å."}}, "path": {"about": "Structures and energies here are r²SCAN's as relaxed, before the final single points, and energies count from form A. A letter stands for all of a form's copies by symmetry, and a hop may be taken either way. Up to five of the lowest forms are listed, with those on the path. Other atoms than those named may lie well off their sites.", "forms": {"A": {"r2SCAN_energy_eV": 0.0, "is": "Br 0.4 Å from a site of O, with a displaced O atom 4.3 Å from it. Nearest to the guest are 1 Li at 2.27 Å, 2 Ta at 2.53 to 2.57 Å, 1 Li at 2.65 Å and 2 O at 2.79 to 2.83 Å."}, "B": {"r2SCAN_energy_eV": 0.05, "is": "Br on a site of O, with a displaced O atom 3.2 Å from it. Nearest to the guest are 1 Li at 2.33 Å, 2 Ta at 2.53 to 2.55 Å, 1 Li at 2.58 Å and 3 O at 2.83 to 2.89 Å."}, "C": {"r2SCAN_energy_eV": 0.06, "is": "Br on a site of O, with a displaced O atom 3.2 Å from it. Nearest to the guest are 1 Li at 2.32 Å, 2 Ta at 2.53 to 2.55 Å, 1 Li at 2.57 Å and 3 O at 2.83 to 2.89 Å."}, "D": {"r2SCAN_energy_eV": 0.33, "is": "Br 0.3 Å from a site of O, with a displaced O atom 2.7 Å from it. Nearest to the guest are 1 Li at 2.29 Å, 2 Ta at 2.52 to 2.53 Å, 1 Li at 2.59 Å and 1 O at 2.73 Å."}, "E": {"r2SCAN_energy_eV": 0.35, "is": "Br 0.4 Å from a site of O, with a displaced O atom 3.1 Å from it. Nearest to the guest are 1 Li at 2.29 Å, 2 Ta at 2.48 to 2.57 Å, 1 Li at 2.58 Å and 3 O at 2.76 to 2.85 Å."}, "F": {"r2SCAN_energy_eV": 0.35, "is": "Br 0.8 Å from a site of Li, with a displaced Li atom 3.3 Å from it. Nearest to the guest are 10 O at 2.57 to 3.15 Å, 2 Ta at 2.60 to 2.62 Å and 1 Ta at 3.17 Å."}, "G": {"r2SCAN_energy_eV": 0.41, "is": "Br 0.6 Å from a site of O, with a displaced O atom 4.3 Å from it. Nearest to the guest are 2 Ta at 2.55 to 2.61 Å, 1 Li at 2.74 Å, 9 O at 2.81 to 2.98 Å and 1 O at 3.18 Å."}, "H": {"r2SCAN_energy_eV": 0.43, "is": "Br 0.5 Å from a site of O, with a displaced O atom 2.9 Å from it. Nearest to the guest are 1 Li at 2.27 Å, 2 Ta at 2.51 to 2.53 Å and 1 Li at 2.71 Å."}, "I": {"r2SCAN_energy_eV": 0.44, "is": "Br between the sites, with a displaced Li atom 3.3 Å from it. Nearest to the guest are 9 O at 2.58 to 3.04 Å, 2 Ta at 2.58 to 2.63 Å and at least 1 Li at 2.94 Å."}, "J": {"r2SCAN_energy_eV": 0.46, "is": "Br between the sites, with a displaced O atom 2.5 Å from it. Nearest to the guest are 1 Li at 2.22 Å, 4 O at 2.52 to 2.69 Å and 2 Ta at 2.54 to 2.62 Å."}, "K": {"r2SCAN_energy_eV": 0.58, "is": "Br 0.9 Å from a site of Li, with a displaced Li atom 2.3 Å from it. Nearest to the guest are 1 Li at 2.30 Å, 6 O at 2.54 to 2.87 Å and 2 Ta at 2.61 Å."}, "L": {"r2SCAN_energy_eV": 0.81, "is": "Br 0.9 Å from a site of Li, with a displaced Li atom 2.2 Å from it. Nearest to the guest are 1 Li at 2.17 Å, 3 O at 2.51 to 2.71 Å and 2 Ta at 2.54 to 2.58 Å."}}, "hops": [{"hop": 1, "between": ["A", "B"], "largest_moves": "O by 1.2 Å and O by 1.1 Å", "r2SCAN_energies_along_it_eV": [0.0, 0.27, 0.87, 0.45, 0.19, 0.09, 0.05]}, {"hop": 2, "between": ["G", "A"], "largest_moves": "Li by 3.2 Å", "r2SCAN_energies_along_it_eV": [0.41, 0.47, 0.66, 0.61, 0.48, 0.35, 0.12, 0.0]}, {"hop": 3, "between": ["F", "G"], "largest_moves": "O by 1.2 Å, O by 1.1 Å and Br by 0.6 Å", "r2SCAN_energies_along_it_eV": [0.35, 0.41, 0.41, 0.69, 1.17, 0.63, 0.41]}, {"hop": 4, "between": ["I", "F"], "largest_moves": "O by 1.4 Å", "r2SCAN_energies_along_it_eV": [0.44, 0.49, 0.54, 0.47, 0.38, 0.35]}, {"hop": 5, "between": ["J", "I"], "largest_moves": "Li by 3.5 Å", "r2SCAN_energies_along_it_eV": [0.46, 0.54, 0.72, 0.82, 0.85, 0.83, 0.77, 0.58, 0.45, 0.44]}, {"hop": 6, "between": ["J", "K"], "largest_moves": "O by 1.4 Å and Br by 0.6 Å", "r2SCAN_energies_along_it_eV": [0.46, 0.54, 0.6, 0.66, 0.67, 0.65, 0.58]}, {"hop": 7, "between": ["L", "K"], "largest_moves": "Li by 1.7 Å", "r2SCAN_energies_along_it_eV": [0.81, 0.8, 0.78, 0.82, 0.69, 0.62, 0.58]}, {"hop": 8, "between": ["L", "J"], "largest_moves": "Br by 2.0 Å, O by 1.2 Å, O by 1.2 Å and Li by 1.1 Å", "r2SCAN_energies_along_it_eV": [0.81, 0.81, 0.85, 0.89, 0.93, 1.13, 1.15, 1.25, 0.86, 0.53, 0.46], "is_the_highest": true}], "a_sequence_of_hops_that_repeats": [1, 2, 3, 4, 5, 6, 7, 8, 5, 4, 3, 2, 1], "at_the_highest_saddle": "Nearest to the guest are 1 Li at 2.42 Å, 3 O at 2.50 to 2.51 Å, 3 Ta at 2.52 to 2.68 Å, 3 O at 2.71 to 2.86 Å and 1 Li at 2.77 Å."}, "r2SCAN_as_relaxed_by_sites_in_the_supercell_eV": {"80": 1.0, "250": 1.25, "80, for the larger cell's form and saddle": 1.17}, "structures": {"about": "The cells are the host's r²SCAN ones. The atoms are those within 4.5 Å of the guest, in Å from it, as r²SCAN relaxed them. The saddle needn't lie beside the lowest form.", "space_group": "R3c (161)", "conventional_cell_ang": [[5.137, 0.0, 0.0], [-2.568, 4.449, 0.0], [0.0, 0.0, 13.802]], "supercell_ang": [[0.0, 0.0, -13.802], [0.0, 14.829, 4.601], [12.842, 7.414, -4.601]], "lowest_form": ["Br 0.00 0.00 0.00", "Li -1.00 -1.95 -0.62", "Ta 2.19 0.09 1.25", "Ta -0.84 2.05 -1.31", "Li -0.60 1.73 1.92", "O -1.41 0.22 -2.40", "O 0.12 2.80 0.38", "O 1.00 -1.14 2.44", "O -2.42 1.57 -0.08", "O 0.84 -1.55 -2.30", "O 2.57 -1.41 0.13", "O -1.76 0.01 2.35", "O -2.75 -1.36 0.04", "O 0.33 -3.06 0.07", "O 0.87 1.96 -2.21", "O 1.31 1.50 2.45", "O 2.87 1.44 0.11", "Li 1.78 0.20 -2.86", "Ta -3.31 0.21 0.96", "Ta 1.85 -2.81 -1.30", "Li 1.87 3.04 -0.48", "Ta -0.72 -1.30 3.30", "Li 1.81 -2.86 1.70", "Ta -0.82 -1.21 -3.53", "O -1.73 -2.58 -2.25", "O -1.35 -2.82 2.33", "O -1.22 3.95 -1.06", "O -1.67 2.70 -2.90", "O 3.73 0.12 -2.23", "O 3.62 0.05 2.45", "O -1.72 3.36 2.29", "Li -3.34 0.22 -2.94"], "highest_saddle": ["Br 0.00 0.00 0.00", "Li 1.01 -0.69 2.08", "O -0.88 -1.53 -1.76", "O -0.14 1.82 1.72", "O 1.73 1.27 -1.31", "Ta 0.90 -0.46 -2.31", "Ta -1.67 -1.98 -0.06", "Ta 0.93 2.51 -0.04", "O -0.22 -2.29 1.43", "Li -1.79 1.19 -1.74", "O -2.33 -0.50 1.41", "O 1.89 -1.82 -1.13", "O -0.76 2.77 -0.95", "Ta -1.74 1.07 2.39", "O 2.83 -0.55 1.37", "O -0.19 0.84 -3.22", "O 2.47 2.30 1.28", "O -0.67 -0.27 3.55", "O -3.61 1.00 -0.94", "Li 0.80 -3.49 -1.51", "O -3.38 -1.71 -0.87", "Li -1.68 -1.95 2.94", "O -2.77 2.36 1.40", "Ta 3.42 -1.95 -0.01", "O -1.12 -3.74 -0.71", "Li 3.56 1.05 -1.66", "O 1.87 0.78 3.59", "O 0.48 -1.78 -3.69", "Li 0.79 2.45 3.25", "O 2.56 -0.24 -3.33", "O -2.68 -0.20 -3.25", "Ta 3.45 1.02 2.31", "Li -1.60 -1.89 -3.50", "O 2.49 -3.23 1.32", "Li -4.21 -0.49 0.74", "O 0.32 4.15 1.14", "Ta 0.89 -3.52 2.35", "Li -1.64 3.94 0.72", "O 1.49 -1.96 3.59", "O -2.68 -3.22 1.33", "O 1.91 3.89 -0.94"]}, "notes_on_the_results": {"doubts": ["In r²SCAN another form that isn't compact lies up to 0.5 eV below the one that the barrier counts from. It isn't the zero here, so the barrier may be too low by that much, or the defect may break up before it travels.", "The lowest form's or the saddle's largest moves, in the smaller cell and then in HSE06, add up to over 0.8 Å, so HSE06's value is less sure."]}, "warnings_in_any_run_including_those_set_aside": {"cutoff_below_recommended": "The cutoff of 420 eV is below the recommended 500 eV.", "changed_orbitals": "An atom's p, d or f electrons moved to other orbitals or atoms between two SCF runs.", "neb_end_point": "The first end point has a residual force of 0.675 eV/Å, so the barrier from this end point is underestimated.", "barrier_in_doubt": "The path is highest at an end point, so it has no barrier, to the accuracy of force_tolerance.", "neb_electronic_states": "The barrier may be based on energies from two different electronic states.", "lost_moment": "An atom or the cell lost its initial magnetic moment."}, "run_times": ["a first look at one charge, with several r²SCAN relaxations side by side, in our DFT code (81 atoms): 192 s on 16 vCPUs (AMD EPYC).", "a stretch of the search, which is many r²SCAN relaxations and elastic bands, in our DFT code, 6 runs (81 to 251 atoms): 3,897 to 6,905 s each on 16 vCPUs (AMD EPYC).", "r²SCAN single point, in our DFT code, 2 runs (81 atoms): 15 to 16 s each on 16 vCPUs (AMD EPYC).", "r²SCAN single point, at the higher cutoff and on the finer mesh, in our DFT code, 6 runs (251 atoms): 51 to 67 s each on 16 vCPUs (AMD EPYC).", "relaxations in r²SCAN and then in HSE06, in our DFT code, 3 runs (81 atoms): 56 to 66 s each on 16 vCPUs (AMD EPYC).", "elastic bands in r²SCAN and then in HSE06, with their ends' relaxations, in our DFT code, 3 runs (81 atoms): 386 to 637 s each on 16 vCPUs (AMD EPYC).", "HSE06 single point, in our DFT code (81 atoms): 38 s on 16 vCPUs (AMD EPYC).", "r²SCAN single points that test a closed shell against spin-polarised states, in our DFT code, 3 runs (81 to 251 atoms): 36 to 137 s each on 16 vCPUs (AMD EPYC)."]}